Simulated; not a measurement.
{"formula": "C20H16Cl2O4S2", "space_group": "P-1", "property": "orbital make-up of the electronic states", "method": {"name": "r²SCAN+rVV10, with Löwdin's projections of the states", "program": "our DFT code", "known_error": "In our tests on 61 crystals, our DFT code and VASP agreed within 0.05 eV on a centre and 1 point on a share nine times in ten, but another choice of orbitals often changes a share by 10 to 60% of itself, and typically moves a centre by 0.1 eV, or by 0.3 for an early metal's d and 0.7 for a metal's p."}, "notes": ["Our DFT code projects the states on free atoms' orbitals, made orthogonal by Löwdin's method, and our own script averages over energy, so counts and shares are approximate.", "A shell's centre is the mean energy of the middle 80% of its filled states, over all its element's atoms, and its marks are the means around their 10% and 90% points. Its count includes its share of the bonds, so a formally empty shell has one too.", "Energies are from the valence-band top, and states are counted down to −12 eV. A shell may have gaps between its marks, so its centre is a mean and needn't be a level. Weight in a distant band can pull a mark far out, and the centre too.", "The shares of the highest filled and the lowest empty state are means over any states that are degenerate with them. Those within 0.3 eV can differ, since a flatter band nearby can outweigh that state.", "The rest of the states lies in shells that aren't named, such as most elements' outer s, or in no orbital, as between the atoms.", "The remaining notes are on the crystal's structure and ground state.", "In a crystal of molecules, the gap in r²SCAN+rVV10 was typically 35 to 45% narrower than by G₀W₀ in our tests."], "caution": "Some of these results are doubtful; see the notes after them.", "structure": {"cell": {"a": 5.369, "b": 6.845, "c": 12.409, "alpha": 97.71, "beta": 92.68, "gamma": 92.99}, "sites": [["C", "2i", 0.0445, 0.0902, 0.41], ["C", "2i", 0.0401, 0.3014, 0.8091], ["C", "2i", 0.1095, 0.3107, 0.157], ["C", "2i", 0.1097, 0.6368, 0.8925], ["C", "2i", 0.126, 0.8267, 0.5189], ["C", "2i", 0.1672, 0.9227, 0.4279], ["C", "2i", 0.1784, 0.6467, 0.2422], ["C", "2i", 0.1861, 0.4443, 0.8768], ["C", "2i", 0.2541, 0.4543, 0.2259], ["C", "2i", 0.2549, 0.6491, 0.5451], ["H", "2i", 0.0825, 0.1586, 0.3382], ["H", "2i", 0.0989, 0.1513, 0.7958], ["H", "2i", 0.1673, 0.1607, 0.143], ["H", "2i", 0.175, 0.5935, 0.615], ["H", "2i", 0.2416, 0.5295, 0.4772], ["H", "2i", 0.3567, 0.4067, 0.9171], ["H", "2i", 0.4248, 0.4164, 0.2661], ["H", "2i", 0.4536, 0.686, 0.564], ["O", "2i", 0.4242, 0.9893, 0.2618], ["O", "2i", 0.4269, 0.262, 0.6267], ["S", "2i", 0.3689, 0.8317, 0.3256], ["Cl", "2i", 0.2937, 0.8163, 0.976]], "relaxed_in": "r²SCAN+rVV10", "starting_structure": "a measured one from the Crystallography Open Database"}, "values": {"filled_shells": {"C 2p": {"electrons_per_atom": 2.9, "centre_eV": -4.45, "lower_mark_eV": -9.3, "upper_mark_eV": -0.8}, "H 1s": {"electrons_per_atom": 0.7, "centre_eV": -5.23, "lower_mark_eV": -10.1, "upper_mark_eV": -2.8}, "O 2p": {"electrons_per_atom": 4.8, "centre_eV": -2.97, "lower_mark_eV": -6.4, "upper_mark_eV": -1.3}, "S 3p": {"electrons_per_atom": 1.8, "centre_eV": -6.87, "lower_mark_eV": -10.7, "upper_mark_eV": -4.0}, "Cl 3p": {"electrons_per_atom": 5.1, "centre_eV": -2.85, "lower_mark_eV": -6.3, "upper_mark_eV": -1.0}}, "shares_within_0.3_eV_of_the_valence_band_top_percent": {"C 2p": 78, "Cl 3p": 14, "H 1s": 4, "O 2p": 3, "the rest": 1}, "shares_within_0.3_eV_of_the_conduction_band_bottom_percent": {"C 2p": 78, "S 3p": 5, "O 2p": 3, "H 1s": 2, "Cl 3p": 1, "the rest": 10}, "shares_of_the_highest_filled_state_percent": {"C 2p": 80, "Cl 3p": 12, "H 1s": 5, "O 2p": 2, "the rest": 1}, "shares_of_the_lowest_empty_state_percent": {"C 2p": 76, "S 3p": 5, "O 2p": 4, "H 1s": 3, "Cl 3p": 2, "the rest": 10}}, "ground_state": {"method": "r²SCAN+rVV10", "program": "our DFT code", "energy_above_hull_meV_per_atom": 242, "magnetic_order": "none"}, "notes_on_the_results": {"notes": ["What a shell has below the lowest energy that is counted, as in the 2s bands of N, O and F, is left out, so its count can be short. That limit may run through a band here, so the marks and centres of H 1s and S 3p may depend on it."]}, "run_times": {"this_property": ["Our DFT code, r²SCAN+rVV10 single point with density of states (44 atoms, 60 k-points, 440-point k-mesh for the density of states): 92 s on 16 vCPUs (AMD EPYC)."]}}